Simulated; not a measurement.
{"formula": "Mo3Se4S2", "space_group": "P3m1", "property": "effective masses", "method": {"name": "r²SCAN+rVV10 without spin–orbit coupling or phonons, as the bare bands' conductivity masses, averaged over each edge's carriers at 300 K", "program": "The DFT code and BoltzTraP2 26.3.1", "known_error": "In our tests against HSE06 with spin–orbit coupling, r²SCAN's mean masses were 8% off for the electrons of 12 semiconductors and 13% off for the holes of nine, which were mostly too light."}, "notes": ["A carrier's mass is the harmonic mean over directions.", "The distance to the next band is the least at one k-point, among the states within 0.1 eV of the edge.", "A density-of-states mass gives the effective density of states at 300 K, and can lie under the conductivity mass where a band isn't parabolic.", "Values are capped at 50 mₑ. A heavier mass is only rough, and the interpolation's noise can make it far too light."], "caution": "Some of these results are doubtful; see the notes after them.", "structure": {"cell": {"a": 3.258, "c": 19.924}, "sites": [["Mo", "1a", 0, 0, 0], ["Mo", "1a", 0, 0, 0.3496], ["Mo", "1b", "1/3", "2/3", 0.6691], ["Se", "1a", 0, 0, 0.5852], ["Se", "1a", 0, 0, 0.7532], ["Se", "1b", "1/3", "2/3", 0.084], ["Se", "1b", "1/3", "2/3", 0.916], ["S", "1b", "1/3", "2/3", 0.2729], ["S", "1b", "1/3", "2/3", 0.4265]], "relaxed_in": "r²SCAN+rVV10", "starting_structure": "a calculated one from the Alexandria database"}, "values": {"electron_mass_mₑ": 0.62, "electron_masses_by_direction_mₑ": {"in the ab plane": 0.41, "along c": "over 50"}, "electron_density_of_states_mass_mₑ": 1.4, "effective_density_of_conduction_states_at_300_K_per_cm3": 4.3e+19, "conduction_bottom_at": "K", "distance_to_the_next_conduction_band_eV": 0.91, "hole_mass_mₑ": 1.2, "hole_masses_by_direction_mₑ": {"in the ab plane": 0.98, "along c": 2.2}, "hole_density_of_states_mass_mₑ": 1.1, "effective_density_of_valence_states_at_300_K_per_cm3": 2.8e+19, "valence_top_at": "A", "distance_to_the_next_valence_band_eV": 0.12}, "ground_state": {"method": "r²SCAN+rVV10", "program": "dft", "energy_above_hull_meV_per_atom": 20, "magnetic_order": "none"}, "notes_on_the_results": {"notes": ["Electrons, whose edge lies at K: 0.41 mₑ in the ab plane and over 100000 along c, with a harmonic mean of 0.62. Their density-of-states mass, with all bands and valleys, is 1.43 mₑ. At the edge's own wavevector, the next band lies 0.97 eV higher. Among the states within 0.1 eV of the edge, that vertical distance falls to about 0.91 eV.", "With spin–orbit coupling the conduction bottom is at H, so the electrons' masses may differ from these.", "The remaining notes are on the crystal's structure and ground state.", "The crystal lies 20 meV per atom above another structure of this formula, one from our own calculations in space group Cmcm.", "At its size, the gap in r²SCAN+rVV10 is typically 20 to 40% too narrow, by our tests, and can be under half the real one."]}, "run_times": {"this_property": ["r²SCAN+rVV10 single point with band energies, 2 runs (9 atoms, 144 k-points): 10 s (bands at 1 k-point) and 21 s (bands at 48 k-points) on 4 vCPUs (AMD EPYC).", "r²SCAN+rVV10 single point with band energies, 4 runs (9 atoms, 144 k-points): from 12 s (bands at 125 k-points) to 37 s (bands at 320 k-points) on 16 vCPUs (AMD EPYC), summing to 85 s.", "BoltzTraP2, band interpolation and Boltzmann transport (9 atoms, 3 bands, 253 irreducible k-points): 4 s on 4 vCPUs (Intel Xeon).", "Together these used 25 vCPU-minutes."]}}